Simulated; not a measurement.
{"material": "Cd on AlGaN₂(000-1)", "family": "contacts to nitride semiconductors", "design": {"semiconductor": "AlGaN2", "face": "(000-1)", "contact": "Cd"}, "name": "Cd on AlGaN₂(000-1)", "semiconductor": "AlGaN2", "semiconductor_face": "(000-1)", "contact": "Cd", "contact_structure": "hcp", "contact_space_group": "P6_3/mmc", "spin": "none, so any magnetic order is left out", "terminating_element": null, "segregated_element": null, "method": "Periodic cells of alternating semiconductor and contact, each with two interfaces and its own orientation of the contact, which takes the strain. The learned potential PET-MAD chose each cell's endings and arrangement. Our DFT code then relaxed all but the semiconductor's middle in r²SCAN (PAW, 480 eV). A barrier joins r²SCAN's Fermi level to the bulk's HSE06 band edges through the electrostatic potential in that middle, with spin–orbit coupling in the valence edge. It is the named face's, and the interface energy is the mean of that face's and the opposite one's. The interface energy is against the bulk semiconductor and the strained contact, whose strain energy is the learned potential's, at the chemical potentials given, which are in the middle of any range that is left free, and against the pure element for any added atoms. That with no reservoir has each cell at the potentials that favour it least, of those that the two crystals allow with the difference between the two mixed elements held as given. A relaxation has settled once its forces are under 0.12 eV/Å and the next step promises under 0.03 eV, or once they are under 0.35 eV/Å and two steps have gained under 0.03 eV.", "check_against_measurements": {"summary": "This method failed its comparison with measurements on such contacts. Against published electron barriers of 13 contacts on GaN and AlN, it was 1.16 eV off (root mean square), though studies of n-type and p-type layers differ by more than that among themselves. Within one study, the difference between two contacts was 1.00 eV off, which is worse than the 0.42 eV of predicting none. AlGaN₂, BN, most compounds and interface energies are unchecked. That comparison came before the search was made to favour stoichiometric faces, and a rerun of most of its cases was still worse than predicting none. The calculated gaps of GaN and AlN are 3.15 and 5.61 eV, against a measured 3.43 (Liu et al., MRS Proceedings) and 6.02 (Physical Review B 82, 075208, 2010). So these values are this method's, and aren't known to be a real contact's.", "properties": {}}, "notes": ["across this face the ordered alloy is a stack of pure planes, and each face is tried with only three of its four endings, so which parent compound's layer the contact meets, and a surplus of up to a plane, needn't be a preference", "on this polar face the barrier is rough, as the potential's slope in the semiconductor's middle is followed in a straight line to the face", "every interface is clean and at 0 K; the search lets the outer 3 to 4 Å of each crystal mix, which for a reactive metal can take up most or all of the contact, as that may be only 11 Å thick", "the search is short and can miss the lowest arrangement, and the barriers have no image lowering or band bending", "the k-mesh is shifted to leave out the zone's centre, so states at a band's very edge aren't sampled; a negative barrier means that the Fermi level lies in the band, and its size is rough", "VASP supplied the band edges' small steps from the k-mesh to the true extrema, and the spin–orbit shift", "the two mixed elements' chemical potentials differ as the energies of formation of AlN and GaN do, or as nearly as the contact allows", "in choosing the cells, any more or less N than a stoichiometric face has was priced at whichever end of the semiconductor's range of chemical potentials favours it least", "AlGaN₂ is an ordered crystal, which stands for the alloy with equal parts", "the search could add or remove outer atoms, so the element that meets the contact needn't be the one that usually ends this face"], "caution": "Some of these results are doubtful; see the notes after them.", "electron_barrier_eV": 2.8, "hole_barrier_eV": 1.39, "hse06_band_gap_eV": 4.18, "interface_energy_J_per_m2": 1.65, "interface_energy_with_no_reservoir_J_per_m2": 1.65, "values_are": "means over the cells", "cells_without_a_result": 0, "barrier_standard_error_eV": 0.14, "barrier_standard_error_is": "from the 0.27 eV by which such a contact's cells usually scatter", "chemical_potentials_against_the_elements_eV": {"Al": -2.6, "Ga": -0.65, "N": -0.65, "Cd": 0.0}, "cells": [{"contact_face": "(10-10)", "contact_strains_percent": [6.1, -5.7], "area_angstrom2": 34.3, "formula": "Al20Cd24Ga16N36", "electron_barrier_eV": 2.55, "hole_barrier_eV": 1.64, "interface_energy_J_per_m2": 1.75, "rough_electron_barrier_at_the_opposite_face_eV": 0.92, "k_mesh": [6, 6, 1], "largest_force_eV_per_angstrom": 0.115, "relaxation_settled": true, "thickest_mixed_layer_angstrom": 0.0, "contact_atoms": 24, "contact_atoms_over_3.6_angstrom_from_the_semiconductors": 16, "structure_from_the_learned_potential": {"lattice_angstrom": [[6.291, 0.0, 0.0], [3.145, 5.448, 0.0], [-1.628, 0.873, 37.868]], "species": ["Cd", "Cd", "Cd", "Cd", "Cd", "Cd", "Cd", "Cd", "Al", "Al", "N", "N", "N", "N", "Al", "Al", "Ga", "Ga", "N", "N", "N", "N", "Ga", "Ga", "Al", "Al", "Al", "Al", "N", "N", "N", "N", "Ga", "Ga", "Ga", "Ga", "N", "N", "N", "N", "Al", "Al", "Al", "Al", "N", "N", "N", "N", "Ga", "Ga", "Ga", "Ga", "N", "N", "N", "N", "Al", "Al", "Al", "Al", "N", "N", "N", "N", "Ga", "Ga", "Ga", "Ga", "N", "N", "N", "N", "Al", "Al", "Al", "Al", "N", "N", "N", "N", "Cd", "Cd", "Cd", "Cd", "Cd", "Cd", "Cd", "Cd", "Cd", "Cd", "Cd", "Cd", "Cd", "Cd", "Cd", "Cd"], "cartesian_positions_angstrom": [[6.307, 0.023, -15.498], [3.161, 0.023, -15.499], [7.876, 2.739, -15.502], [4.731, 2.739, -15.502], [1.591, -0.894, -13.041], [4.737, -0.894, -13.041], [3.158, 1.831, -13.035], [6.304, 1.832, -13.035], [3.148, -0.004, -10.474], [6.292, -0.004, -10.475], [6.293, 3.628, -9.902], [3.148, 3.628, -9.903], [4.72, 0.904, -9.902], [1.574, 0.903, -9.9], [7.866, 2.719, -10.476], [4.72, 2.72, -10.477], [4.719, 0.906, -7.914], [1.574, 0.906, -7.914], [4.72, 2.722, -7.286], [7.864, 2.721, -7.286], [6.292, -0.004, -7.286], [3.146, -0.002, -7.284], [6.292, 3.63, -7.916], [3.147, 3.629, -7.916], [0.001, -0.001, -5.373], [7.865, 2.723, -5.372], [6.293, 5.447, -5.372], [4.72, 2.723, -5.372], [4.719, 0.907, -4.821], [6.292, 3.63, -4.821], [1.573, 0.906, -4.822], [3.146, 3.63, -4.821], [4.718, 0.908, -2.846], [6.291, 3.632, -2.846], [1.573, 0.908, -2.846], [3.145, 3.632, -2.846], [0.0, 0.0, -2.178], [7.864, 2.724, -2.178], [6.291, 5.448, -2.178], [4.718, 2.724, -2.178], [0.0, 0.0, -0.286], [7.864, 2.724, -0.286], [6.291, 5.448, -0.286], [4.718, 2.724, -0.286], [4.718, 0.908, 0.286], [6.291, 3.632, 0.286], [1.573, 0.908, 0.286], [3.145, 3.632, 0.286], [4.718, 0.908, 2.252], [6.291, 3.632, 2.252], [1.573, 0.908, 2.252], [3.145, 3.632, 2.252], [0.0, 0.0, 2.919], [7.864, 2.724, 2.919], [6.291, 5.448, 2.919], [4.718, 2.724, 2.919], [0.001, 0.0, 4.816], [7.864, 2.724, 4.815], [6.292, 5.448, 4.816], [4.719, 2.724, 4.815], [4.718, 0.908, 5.387], [6.291, 3.631, 5.386], [1.573, 0.908, 5.387], [3.146, 3.631, 5.386], [1.573, 0.906, 7.352], [4.719, 0.906, 7.352], [6.291, 3.631, 7.351], [3.146, 3.631, 7.352], [1.572, 2.722, 8.008], [4.718, 2.722, 8.007], [3.145, -0.002, 8.009], [0.0, -0.002, 8.009], [4.719, 2.724, 9.905], [1.574, 2.724, 9.905], [6.292, 5.448, 9.906], [3.147, 5.448, 9.906], [6.291, 3.632, 10.455], [3.146, 3.632, 10.456], [1.573, 0.908, 10.456], [4.718, 0.908, 10.456], [4.72, 0.908, 12.655], [1.574, 0.908, 12.655], [6.293, 3.628, 12.655], [3.148, 3.627, 12.654], [9.42, 5.447, 15.006], [6.274, 5.448, 15.006], [1.555, 2.73, 15.007], [4.7, 2.73, 15.007], [7.834, 6.357, 17.434], [4.688, 6.358, 17.434], [3.114, 3.636, 17.454], [6.26, 3.636, 17.453], [3.108, 7.25, 19.894], [6.254, 7.25, 19.894], [4.681, 4.535, 19.908], [1.536, 4.534, 19.909]]}, "structure_relaxed_in_r2scan": {"lattice_angstrom": [[6.291, 0.0, 0.0], [3.145, 5.448, 0.0], [-1.73, 0.808, 37.905]], "species": ["Cd", "Cd", "Cd", "Cd", "Cd", "Cd", "Cd", "Cd", "Al", "Al", "N", "N", "N", "N", "Al", "Al", "Ga", "Ga", "N", "N", "N", "N", "Ga", "Ga", "Al", "Al", "Al", "Al", "N", "N", "N", "N", "Ga", "Ga", "Ga", "Ga", "N", "N", "N", "N", "Al", "Al", "Al", "Al", "N", "N", "N", "N", "Ga", "Ga", "Ga", "Ga", "N", "N", "N", "N", "Al", "Al", "Al", "Al", "N", "N", "N", "N", "Ga", "Ga", "Ga", "Ga", "N", "N", "N", "N", "Al", "Al", "Al", "Al", "N", "N", "N", "N", "Cd", "Cd", "Cd", "Cd", "Cd", "Cd", "Cd", "Cd", "Cd", "Cd", "Cd", "Cd", "Cd", "Cd", "Cd", "Cd"], "cartesian_positions_angstrom": [[6.344, 0.046, -15.545], [3.199, 0.046, -15.545], [7.916, 2.77, -15.545], [4.771, 2.77, -15.545], [1.567, -0.904, -13.016], [4.712, -0.904, -13.016], [3.137, 1.819, -13.016], [6.283, 1.82, -13.016], [3.14, -0.008, -10.498], [6.285, -0.008, -10.498], [6.286, 3.625, -9.905], [3.14, 3.625, -9.905], [4.713, 0.901, -9.905], [1.567, 0.901, -9.905], [7.858, 2.716, -10.498], [4.712, 2.716, -10.498], [4.715, 0.903, -7.928], [1.569, 0.903, -7.928], [4.715, 2.719, -7.28], [7.861, 2.719, -7.28], [6.288, -0.005, -7.28], [3.142, -0.005, -7.28], [6.288, 3.627, -7.928], [3.142, 3.627, -7.928], [-0.001, -0.003, -5.376], [7.862, 2.721, -5.376], [6.289, 5.445, -5.376], [4.717, 2.721, -5.376], [4.717, 0.906, -4.817], [6.29, 3.63, -4.817], [1.572, 0.906, -4.817], [3.144, 3.63, -4.817], [4.718, 0.908, -2.846], [6.291, 3.632, -2.846], [1.573, 0.908, -2.846], [3.145, 3.632, -2.846], [0.0, 0.0, -2.178], [7.864, 2.724, -2.178], [6.291, 5.448, -2.178], [4.718, 2.724, -2.178], [0.0, 0.0, -0.286], [7.864, 2.724, -0.286], [6.291, 5.448, -0.286], [4.718, 2.724, -0.286], [4.718, 0.908, 0.286], [6.291, 3.632, 0.286], [1.573, 0.908, 0.286], [3.145, 3.632, 0.286], [4.718, 0.908, 2.252], [6.291, 3.632, 2.252], [1.573, 0.908, 2.252], [3.145, 3.632, 2.252], [0.0, 0.0, 2.919], [7.864, 2.724, 2.919], [6.291, 5.448, 2.919], [4.718, 2.724, 2.919], [-0.001, 0.001, 4.817], [7.863, 2.725, 4.817], [6.29, 5.449, 4.817], [4.718, 2.725, 4.817], [4.718, 0.909, 5.384], [6.29, 3.633, 5.384], [1.572, 0.909, 5.384], [3.145, 3.633, 5.384], [1.572, 0.909, 7.351], [4.717, 0.909, 7.351], [6.29, 3.634, 7.351], [3.144, 3.634, 7.351], [1.571, 2.725, 8.004], [4.717, 2.725, 8.004], [3.144, 0.002, 8.005], [-0.001, 0.002, 8.005], [4.717, 2.726, 9.907], [1.571, 2.726, 9.907], [6.289, 5.45, 9.907], [3.144, 5.45, 9.907], [6.289, 3.634, 10.447], [3.144, 3.634, 10.447], [1.571, 0.91, 10.447], [4.717, 0.91, 10.447], [4.716, 0.912, 12.648], [1.571, 0.912, 12.648], [6.289, 3.635, 12.647], [3.143, 3.635, 12.647], [9.423, 5.448, 15.013], [6.278, 5.448, 15.013], [1.56, 2.724, 15.013], [4.705, 2.724, 15.013], [7.853, 6.362, 17.435], [4.708, 6.362, 17.435], [3.135, 3.638, 17.437], [6.281, 3.638, 17.437], [3.12, 7.263, 19.876], [6.266, 7.263, 19.876], [4.693, 4.539, 19.876], [1.548, 4.539, 19.876]]}}, {"contact_face": "(0001)", "contact_strains_percent": [6.1, 6.1], "area_angstrom2": 25.7, "formula": "Al15Cd21Ga12N27", "electron_barrier_eV": 2.72, "hole_barrier_eV": 1.46, "interface_energy_J_per_m2": 1.64, "rough_electron_barrier_at_the_opposite_face_eV": 1.22, "k_mesh": [6, 6, 1], "largest_force_eV_per_angstrom": 0.081, "relaxation_settled": true, "thickest_mixed_layer_angstrom": 0.0, "contact_atoms": 21, "contact_atoms_over_3.6_angstrom_from_the_semiconductors": 15, "structure_from_the_learned_potential": {"lattice_angstrom": [[4.718, 2.724, 0.0], [-4.718, 2.724, 0.0], [-1.578, -2.661, 40.502]], "species": ["Cd", "Cd", "Cd", "Cd", "Cd", "Cd", "Al", "N", "N", "N", "Al", "Al", "Ga", "N", "N", "N", "Ga", "Ga", "Al", "Al", "Al", "N", "N", "N", "Ga", "Ga", "Ga", "N", "N", "N", "Al", "Al", "Al", "N", "N", "N", "Ga", "Ga", "Ga", "N", "N", "N", "Al", "Al", "Al", "N", "N", "N", "Ga", "Ga", "Ga", "N", "N", "N", "Al", "Al", "Al", "N", "N", "N", "Cd", "Cd", "Cd", "Cd", "Cd", "Cd", "Cd", "Cd", "Cd", "Cd", "Cd", "Cd", "Cd", "Cd", "Cd"], "cartesian_positions_angstrom": [[-1.615, 4.489, -15.69], [1.53, 4.488, -15.689], [-0.042, 1.764, -15.69], [-1.614, 2.685, -13.226], [-0.043, 5.408, -13.224], [1.532, 2.684, -13.223], [-1.569, 2.722, -10.467], [-3.143, 3.628, -9.902], [0.002, 3.629, -9.902], [-1.571, 0.906, -9.902], [0.003, 5.445, -10.468], [1.576, 2.721, -10.467], [-1.572, 0.905, -7.915], [-4.718, 2.723, -7.287], [1.573, 2.722, -7.288], [-1.572, 2.722, -7.288], [0.0, 3.63, -7.917], [1.574, 0.906, -7.917], [-1.572, 2.723, -5.375], [0.003, -0.001, -5.373], [1.573, 2.723, -5.373], [-3.144, 3.631, -4.822], [-1.572, 0.906, -4.824], [-0.001, 3.63, -4.822], [-3.145, 3.632, -2.846], [-1.573, 0.908, -2.846], [0.0, 3.632, -2.846], [-1.573, 2.724, -2.178], [0.0, 0.0, -2.178], [1.573, 2.724, -2.178], [-1.573, 2.724, -0.286], [0.0, 0.0, -0.286], [1.573, 2.724, -0.286], [-3.145, 3.632, 0.286], [-1.573, 0.908, 0.286], [0.0, 3.632, 0.286], [-3.145, 3.632, 2.252], [-1.573, 0.908, 2.252], [0.0, 3.632, 2.252], [-1.573, 2.724, 2.919], [0.0, 0.0, 2.919], [1.573, 2.724, 2.919], [-1.571, 2.725, 4.816], [0.001, 0.001, 4.816], [1.574, 2.724, 4.816], [-3.145, 3.632, 5.388], [-1.573, 0.908, 5.388], [0.0, 3.632, 5.388], [0.0, 3.633, 7.352], [-3.145, 3.633, 7.352], [-1.572, 0.909, 7.352], [-1.573, 2.726, 8.01], [1.573, 2.725, 8.01], [-4.719, 2.725, 8.01], [-1.572, 2.725, 9.907], [0.002, 0.002, 9.907], [1.574, 2.726, 9.907], [-0.0, 3.634, 10.457], [-1.572, 0.909, 10.457], [1.573, 0.91, 10.457], [-1.571, 0.907, 12.654], [0.002, 3.631, 12.654], [-3.144, 3.631, 12.654], [1.555, 2.728, 15.01], [-1.591, 2.728, 15.01], [-0.018, 0.004, 15.01], [-0.029, 3.636, 17.436], [1.544, 0.912, 17.436], [3.116, 3.636, 17.437], [1.542, 2.728, 19.878], [-1.604, 2.729, 19.878], [4.687, 2.729, 19.878], [-0.039, 3.64, 22.335], [1.534, 0.916, 22.336], [3.106, 3.64, 22.335]]}, "structure_relaxed_in_r2scan": {"lattice_angstrom": [[4.718, 2.724, 0.0], [-4.718, 2.724, 0.0], [-1.564, -2.965, 40.449]], "species": ["Cd", "Cd", "Cd", "Cd", "Cd", "Cd", "Al", "N", "N", "N", "Al", "Al", "Ga", "N", "N", "N", "Ga", "Ga", "Al", "Al", "Al", "N", "N", "N", "Ga", "Ga", "Ga", "N", "N", "N", "Al", "Al", "Al", "N", "N", "N", "Ga", "Ga", "Ga", "N", "N", "N", "Al", "Al", "Al", "N", "N", "N", "Ga", "Ga", "Ga", "N", "N", "N", "Al", "Al", "Al", "N", "N", "N", "Cd", "Cd", "Cd", "Cd", "Cd", "Cd", "Cd", "Cd", "Cd", "Cd", "Cd", "Cd", "Cd", "Cd", "Cd"], "cartesian_positions_angstrom": [[-1.604, 4.575, -15.693], [1.542, 4.575, -15.693], [-0.031, 1.851, -15.693], [-1.6, 2.762, -13.213], [-0.028, 5.486, -13.213], [1.545, 2.762, -13.213], [-1.575, 2.701, -10.493], [-3.148, 3.61, -9.905], [-0.002, 3.61, -9.905], [-1.575, 0.886, -9.905], [-0.002, 5.425, -10.493], [1.57, 2.701, -10.493], [-1.574, 0.893, -7.934], [-4.719, 2.71, -7.278], [1.572, 2.71, -7.278], [-1.574, 2.71, -7.278], [-0.001, 3.617, -7.934], [1.571, 0.893, -7.934], [-1.573, 2.715, -5.379], [-0.001, -0.009, -5.379], [1.572, 2.715, -5.379], [-3.146, 3.624, -4.813], [-1.573, 0.9, -4.813], [-0.001, 3.624, -4.813], [-3.145, 3.632, -2.846], [-1.573, 0.908, -2.846], [0.0, 3.632, -2.846], [-1.573, 2.724, -2.178], [0.0, 0.0, -2.178], [1.573, 2.724, -2.178], [-1.573, 2.724, -0.286], [0.0, 0.0, -0.286], [1.573, 2.724, -0.286], [-3.145, 3.632, 0.286], [-1.573, 0.908, 0.286], [0.0, 3.632, 0.286], [-3.145, 3.632, 2.252], [-1.573, 0.908, 2.252], [0.0, 3.632, 2.252], [-1.573, 2.724, 2.919], [0.0, 0.0, 2.919], [1.573, 2.724, 2.919], [-1.574, 2.728, 4.821], [-0.002, 0.004, 4.821], [1.571, 2.728, 4.821], [-3.147, 3.636, 5.383], [-1.574, 0.912, 5.383], [-0.002, 3.636, 5.383], [-0.003, 3.641, 7.356], [-3.149, 3.641, 7.356], [-1.576, 0.917, 7.356], [-1.576, 2.733, 8.005], [1.569, 2.733, 8.005], [-4.722, 2.733, 8.005], [-1.578, 2.737, 9.913], [-0.005, 0.013, 9.913], [1.568, 2.737, 9.913], [-0.005, 3.645, 10.446], [-1.578, 0.921, 10.446], [1.568, 0.921, 10.446], [-1.58, 0.93, 12.651], [-0.008, 3.654, 12.651], [-3.153, 3.654, 12.651], [1.561, 2.766, 14.993], [-1.584, 2.766, 14.993], [-0.012, 0.042, 14.993], [-0.017, 3.65, 17.391], [1.556, 0.926, 17.391], [3.128, 3.65, 17.391], [1.551, 2.774, 19.821], [-1.594, 2.774, 19.821], [4.697, 2.774, 19.821], [-0.023, 3.548, 22.279], [1.55, 0.824, 22.279], [3.122, 3.548, 22.279]]}}, {"contact_face": "(0001)", "contact_strains_percent": [6.1, 6.1], "area_angstrom2": 60.0, "formula": "Al35Cd40Ga28N63", "electron_barrier_eV": 2.81, "hole_barrier_eV": 1.37, "interface_energy_J_per_m2": 1.82, "rough_electron_barrier_at_the_opposite_face_eV": 1.12, "k_mesh": [4, 4, 1], "largest_force_eV_per_angstrom": 0.097, "relaxation_settled": true, "thickest_mixed_layer_angstrom": 0.0, "contact_atoms": 40, "contact_atoms_over_3.6_angstrom_from_the_semiconductors": 27, "structure_from_the_learned_potential": {"lattice_angstrom": [[6.291, 5.448, 0.0], [-7.864, 2.724, 0.0], [-1.396, -1.124, 37.966]], "species": ["Cd", "Cd", "Cd", "Cd", "Cd", "Cd", "Cd", "Cd", "Cd", "Cd", "Cd", "Cd", "Al", "Al", "N", "N", "N", "N", "N", "N", "N", "Al", "Al", "Al", "Al", "Al", "Ga", "N", "Ga", "N", "N", "Ga", "Ga", "N", "N", "N", "N", "Ga", "Ga", "Ga", "Al", "Al", "Al", "Al", "Al", "Al", "Al", "N", "N", "N", "N", "N", "N", "N", "Ga", "Ga", "Ga", "Ga", "Ga", "Ga", "Ga", "N", "N", "N", "N", "N", "N", "N", "Al", "Al", "Al", "Al", "Al", "Al", "Al", "N", "N", "N", "N", "N", "N", "N", "Ga", "Ga", "Ga", "Ga", "Ga", "Ga", "Ga", "N", "N", "N", "N", "N", "N", "N", "Al", "Al", "Al", "Al", "Al", "Al", "Al", "N", "N", "N", "N", "N", "N", "N", "Ga", "Ga", "Ga", "Ga", "Ga", "Ga", "Ga", "N", "N", "N", "N", "N", "N", "N", "Al", "Al", "Al", "Al", "Al", "Al", "Al", "N", "N", "N", "N", "N", "N", "N", "Cd", "Cd", "Cd", "Cd", "Cd", "Cd", "Cd", "Cd", "Cd", "Cd", "Cd", "Cd", "Cd", "Cd", "Cd", "Cd", "Cd", "Cd", "Cd", "Cd", "Cd", "Cd", "Cd", "Cd", "Cd", "Cd", "Cd", "Cd"], "cartesian_positions_angstrom": [[-3.527, 5.051, -15.282], [-1.602, 7.464, -15.325], [-1.144, 3.251, -15.32], [0.763, 5.621, -15.453], [3.591, 6.102, -15.209], [1.543, 1.944, -15.104], [-1.441, 5.261, -13.049], [-5.914, 2.288, -13.14], [-3.125, 2.695, -13.063], [4.108, 4.262, -13.004], [-0.433, 1.41, -12.991], [1.234, 4.084, -13.021], [-3.113, 5.471, -10.461], [-4.704, 2.711, -10.502], [3.152, 3.597, -9.864], [-1.592, 0.892, -9.879], [-0.026, 3.624, -9.881], [-3.14, 3.644, -9.926], [1.59, 6.33, -9.953], [-6.273, 3.646, -9.931], [-1.551, 6.392, -9.896], [3.161, 5.394, -10.46], [1.558, 2.747, -10.437], [-1.576, 2.701, -10.477], [-0.009, 5.437, -10.481], [0.002, 0.029, -10.481], [-3.145, 3.635, -7.926], [-1.582, 2.723, -7.283], [1.576, 6.349, -7.937], [3.14, 5.445, -7.284], [1.567, 2.72, -7.284], [-6.286, 3.634, -7.925], [-1.568, 6.366, -7.912], [0.004, 5.452, -7.29], [0.006, 0.007, -7.285], [-3.136, 5.445, -7.282], [-4.716, 2.718, -7.304], [3.147, 3.622, -7.888], [-0.01, 3.632, -7.9], [-1.577, 0.905, -7.903], [-4.717, 2.722, -5.379], [-3.142, 5.445, -5.369], [-1.576, 2.724, -5.369], [0.002, 5.451, -5.373], [0.002, 0.002, -5.371], [1.571, 2.722, -5.369], [3.144, 5.449, -5.37], [-6.288, 3.63, -4.824], [3.145, 3.63, -4.824], [-3.149, 3.63, -4.821], [-1.572, 6.356, -4.823], [-1.573, 0.907, -4.823], [-0.002, 3.633, -4.824], [1.572, 6.356, -4.822], [-6.291, 3.632, -2.846], [3.145, 3.632, -2.846], [-3.145, 3.632, -2.846], [-1.573, 6.356, -2.846], [-1.573, 0.908, -2.846], [0.0, 3.632, -2.846], [1.573, 6.356, -2.846], [-4.718, 2.724, -2.178], [-3.145, 5.448, -2.178], [-1.573, 2.724, -2.178], [0.0, 5.448, -2.178], [0.0, 0.0, -2.178], [1.573, 2.724, -2.178], [3.145, 5.448, -2.178], [-4.718, 2.724, -0.286], [-3.145, 5.448, -0.286], [-1.573, 2.724, -0.286], [0.0, 5.448, -0.286], [0.0, 0.0, -0.286], [1.573, 2.724, -0.286], [3.145, 5.448, -0.286], [-6.291, 3.632, 0.286], [3.145, 3.632, 0.286], [-3.145, 3.632, 0.286], [-1.573, 6.356, 0.286], [-1.573, 0.908, 0.286], [0.0, 3.632, 0.286], [1.573, 6.356, 0.286], [-6.291, 3.632, 2.252], [3.145, 3.632, 2.252], [-3.145, 3.632, 2.252], [-1.573, 6.356, 2.252], [-1.573, 0.908, 2.252], [0.0, 3.632, 2.252], [1.573, 6.356, 2.252], [-4.718, 2.724, 2.919], [-3.145, 5.448, 2.919], [-1.573, 2.724, 2.919], [0.0, 5.448, 2.919], [0.0, 0.0, 2.919], [1.573, 2.724, 2.919], [3.145, 5.448, 2.919], [-4.717, 2.725, 4.816], [-3.144, 5.448, 4.816], [-1.572, 2.724, 4.816], [0.002, 5.448, 4.816], [0.001, 0.0, 4.816], [1.574, 2.725, 4.816], [3.147, 5.448, 4.816], [-6.291, 3.632, 5.386], [3.146, 3.631, 5.387], [-3.145, 3.632, 5.388], [-1.573, 6.355, 5.386], [-1.572, 0.908, 5.387], [-0.001, 3.632, 5.387], [1.573, 6.357, 5.386], [-1.572, 0.91, 7.352], [-3.145, 3.633, 7.353], [-1.573, 6.357, 7.352], [-6.291, 3.632, 7.352], [3.146, 3.632, 7.352], [1.574, 6.358, 7.352], [-0.001, 3.634, 7.352], [1.571, 2.725, 8.007], [0.0, 5.451, 8.008], [3.146, 5.448, 8.007], [-0.0, 0.0, 8.009], [-3.144, 5.448, 8.012], [-1.574, 2.725, 8.012], [-4.718, 2.726, 8.012], [1.569, 2.724, 9.902], [3.15, 5.449, 9.902], [0.002, 5.453, 9.904], [0.001, -0.001, 9.908], [-3.14, 5.445, 9.912], [-1.575, 2.725, 9.911], [-4.717, 2.729, 9.911], [3.144, 3.629, 10.45], [-0.002, 3.639, 10.453], [1.579, 6.358, 10.452], [-6.296, 3.635, 10.459], [-1.57, 6.356, 10.462], [-1.57, 0.907, 10.458], [-3.147, 3.631, 10.47], [0.0, 3.641, 12.652], [3.135, 3.626, 12.642], [1.577, 6.352, 12.652], [-6.303, 3.637, 12.669], [-1.557, 6.366, 12.673], [-1.566, 0.897, 12.666], [-3.151, 3.628, 12.689], [-0.13, -0.175, 15.098], [-2.719, 1.747, 15.119], [-2.098, 4.842, 15.112], [-5.01, 3.737, 15.174], [0.687, 5.981, 15.258], [3.25, 4.16, 15.344], [0.39, 2.813, 15.261], [-3.275, 3.407, 17.628], [-0.806, 1.405, 17.639], [-0.41, 4.591, 17.655], [-6.181, 2.254, 17.696], [2.126, 2.636, 17.706], [2.563, 5.794, 17.77], [-2.783, 6.56, 17.681], [-4.446, 1.916, 20.332], [4.35, 5.509, 20.306], [-1.488, 3.072, 20.042], [-1.036, 6.402, 20.262], [1.112, 1.238, 20.188], [1.316, 4.284, 20.116], [-3.911, 5.116, 20.102]]}, "structure_relaxed_in_r2scan": {"lattice_angstrom": [[6.291, 5.448, 0.0], [-7.864, 2.724, 0.0], [-1.35, -0.896, 37.861]], "species": ["Cd", "Cd", "Cd", "Cd", "Cd", "Cd", "Cd", "Cd", "Cd", "Cd", "Cd", "Cd", "Al", "Al", "N", "N", "N", "N", "N", "N", "N", "Al", "Al", "Al", "Al", "Al", "Ga", "N", "Ga", "N", "N", "Ga", "Ga", "N", "N", "N", "N", "Ga", "Ga", "Ga", "Al", "Al", "Al", "Al", "Al", "Al", "Al", "N", "N", "N", "N", "N", "N", "N", "Ga", "Ga", "Ga", "Ga", "Ga", "Ga", "Ga", "N", "N", "N", "N", "N", "N", "N", "Al", "Al", "Al", "Al", "Al", "Al", "Al", "N", "N", "N", "N", "N", "N", "N", "Ga", "Ga", "Ga", "Ga", "Ga", "Ga", "Ga", "N", "N", "N", "N", "N", "N", "N", "Al", "Al", "Al", "Al", "Al", "Al", "Al", "N", "N", "N", "N", "N", "N", "N", "Ga", "Ga", "Ga", "Ga", "Ga", "Ga", "Ga", "N", "N", "N", "N", "N", "N", "N", "Al", "Al", "Al", "Al", "Al", "Al", "Al", "N", "N", "N", "N", "N", "N", "N", "Cd", "Cd", "Cd", "Cd", "Cd", "Cd", "Cd", "Cd", "Cd", "Cd", "Cd", "Cd", "Cd", "Cd", "Cd", "Cd", "Cd", "Cd", "Cd", "Cd", "Cd", "Cd", "Cd", "Cd", "Cd", "Cd", "Cd", "Cd"], "cartesian_positions_angstrom": [[-3.604, 5.063, -15.275], [-1.579, 7.359, -15.35], [-1.184, 3.26, -15.304], [0.825, 5.553, -15.466], [3.623, 6.07, -15.212], [1.483, 1.877, -15.159], [-1.376, 5.242, -13.031], [-5.882, 2.229, -13.16], [-3.099, 2.782, -13.07], [4.198, 4.282, -12.943], [-0.429, 1.392, -12.966], [1.325, 3.974, -13.005], [-3.117, 5.492, -10.495], [-4.704, 2.716, -10.529], [3.143, 3.598, -9.858], [-1.594, 0.905, -9.877], [-0.034, 3.633, -9.889], [-3.15, 3.658, -9.929], [1.589, 6.336, -9.961], [-6.271, 3.648, -9.934], [-1.552, 6.398, -9.893], [3.167, 5.388, -10.488], [1.55, 2.757, -10.481], [-1.589, 2.711, -10.512], [-0.013, 5.442, -10.525], [-0.005, 0.041, -10.507], [-3.147, 3.642, -7.945], [-1.585, 2.728, -7.273], [1.577, 6.35, -7.96], [3.138, 5.446, -7.274], [1.562, 2.721, -7.272], [-6.285, 3.638, -7.948], [-1.566, 6.371, -7.93], [0.006, 5.454, -7.284], [0.006, 0.013, -7.277], [-3.135, 5.45, -7.271], [-4.717, 2.72, -7.296], [3.145, 3.621, -7.907], [-0.013, 3.634, -7.925], [-1.58, 0.91, -7.92], [-4.718, 2.723, -5.387], [-3.142, 5.448, -5.374], [-1.577, 2.727, -5.376], [0.002, 5.452, -5.382], [0.003, 0.004, -5.378], [1.569, 2.723, -5.375], [3.142, 5.449, -5.376], [-6.288, 3.632, -4.812], [3.145, 3.632, -4.813], [-3.149, 3.632, -4.812], [-1.57, 6.359, -4.813], [-1.573, 0.909, -4.813], [-0.002, 3.635, -4.813], [1.572, 6.359, -4.813], [-6.291, 3.632, -2.846], [3.145, 3.632, -2.846], [-3.145, 3.632, -2.846], [-1.573, 6.356, -2.846], [-1.573, 0.908, -2.846], [0.0, 3.632, -2.846], [1.573, 6.356, -2.846], [-4.718, 2.724, -2.178], [-3.145, 5.448, -2.178], [-1.573, 2.724, -2.178], [0.0, 5.448, -2.178], [0.0, 0.0, -2.178], [1.573, 2.724, -2.178], [3.145, 5.448, -2.178], [-4.718, 2.724, -0.286], [-3.145, 5.448, -0.286], [-1.573, 2.724, -0.286], [0.0, 5.448, -0.286], [0.0, 0.0, -0.286], [1.573, 2.724, -0.286], [3.145, 5.448, -0.286], [-6.291, 3.632, 0.286], [3.145, 3.632, 0.286], [-3.145, 3.632, 0.286], [-1.573, 6.356, 0.286], [-1.573, 0.908, 0.286], [0.0, 3.632, 0.286], [1.573, 6.356, 0.286], [-6.291, 3.632, 2.252], [3.145, 3.632, 2.252], [-3.145, 3.632, 2.252], [-1.573, 6.356, 2.252], [-1.573, 0.908, 2.252], [0.0, 3.632, 2.252], [1.573, 6.356, 2.252], [-4.718, 2.724, 2.919], [-3.145, 5.448, 2.919], [-1.573, 2.724, 2.919], [0.0, 5.448, 2.919], [0.0, 0.0, 2.919], [1.573, 2.724, 2.919], [3.145, 5.448, 2.919], [-4.721, 2.723, 4.822], [-3.148, 5.446, 4.822], [-1.575, 2.723, 4.822], [-0.003, 5.447, 4.823], [-0.003, -0.001, 4.822], [1.57, 2.723, 4.823], [3.143, 5.447, 4.823], [-6.294, 3.63, 5.382], [3.142, 3.63, 5.383], [-3.148, 3.63, 5.383], [-1.576, 6.355, 5.382], [-1.575, 0.907, 5.382], [-0.004, 3.631, 5.383], [1.57, 6.355, 5.383], [-1.577, 0.906, 7.357], [-3.152, 3.628, 7.358], [-1.58, 6.353, 7.356], [-6.298, 3.628, 7.357], [3.14, 3.627, 7.359], [1.568, 6.355, 7.358], [-0.009, 3.63, 7.358], [1.564, 2.72, 8.002], [-0.005, 5.448, 8.001], [3.142, 5.444, 8.001], [-0.006, -0.004, 8.004], [-3.15, 5.443, 8.007], [-1.581, 2.72, 8.009], [-4.725, 2.723, 8.007], [1.555, 2.717, 9.909], [3.142, 5.442, 9.908], [-0.007, 5.448, 9.909], [-0.008, -0.008, 9.914], [-3.151, 5.436, 9.918], [-1.586, 2.718, 9.922], [-4.728, 2.723, 9.919], [3.132, 3.62, 10.436], [-0.014, 3.637, 10.441], [1.573, 6.352, 10.439], [-6.307, 3.627, 10.45], [-1.581, 6.349, 10.451], [-1.577, 0.898, 10.452], [-3.158, 3.623, 10.464], [-0.032, 3.693, 12.647], [3.11, 3.581, 12.629], [1.635, 6.371, 12.643], [-6.355, 3.645, 12.671], [-1.566, 6.336, 12.667], [-1.551, 0.876, 12.666], [-3.185, 3.618, 12.693], [-0.104, -0.201, 15.08], [-2.728, 1.74, 15.113], [-2.107, 4.809, 15.117], [-5.009, 3.729, 15.169], [0.665, 5.907, 15.194], [3.266, 4.158, 15.316], [0.411, 2.763, 15.213], [-3.246, 3.396, 17.567], [-0.801, 1.386, 17.558], [-0.347, 4.545, 17.574], [-6.132, 2.238, 17.601], [2.125, 2.644, 17.626], [2.571, 5.788, 17.656], [-2.71, 6.524, 17.546], [-4.388, 2.028, 20.21], [4.358, 5.561, 20.154], [-1.41, 3.116, 19.958], [-1.033, 6.423, 20.08], [1.149, 1.258, 20.047], [1.39, 4.381, 20.024], [-3.88, 5.157, 19.97]]}}, {"contact_face": "(0001)", "contact_strains_percent": [-6.5, -6.5], "area_angstrom2": 60.0, "formula": "Al35Cd52Ga28N63", "electron_barrier_eV": 3.11, "hole_barrier_eV": 1.07, "interface_energy_J_per_m2": 1.39, "rough_electron_barrier_at_the_opposite_face_eV": 1.11, "k_mesh": [4, 4, 1], "largest_force_eV_per_angstrom": 0.086, "relaxation_settled": true, "thickest_mixed_layer_angstrom": 0.0, "contact_atoms": 52, "contact_atoms_over_3.6_angstrom_from_the_semiconductors": 38, "structure_from_the_learned_potential": {"lattice_angstrom": [[6.291, 5.448, 0.0], [-7.864, 2.724, 0.0], [1.692, -1.704, 42.814]], "species": ["Cd", "Cd", "Cd", "Cd", "Cd", "Cd", "Cd", "Cd", "Cd", "Cd", "Cd", "Cd", "Cd", "Cd", "Cd", "Cd", "Al", "Al", "N", "N", "N", "N", "N", "N", "N", "Al", "Al", "Al", "Al", "Al", "Ga", "N", "Ga", "N", "N", "Ga", "Ga", "N", "N", "N", "N", "Ga", "Ga", "Ga", "Al", "Al", "Al", "Al", "Al", "Al", "Al", "N", "N", "N", "N", "N", "N", "N", "Ga", "Ga", "Ga", "Ga", "Ga", "Ga", "Ga", "N", "N", "N", "N", "N", "N", "N", "Al", "Al", "Al", "Al", "Al", "Al", "Al", "N", "N", "N", "N", "N", "N", "N", "Ga", "Ga", "Ga", "Ga", "Ga", "Ga", "Ga", "N", "N", "N", "N", "N", "N", "N", "Al", "Al", "Al", "Al", "Al", "Al", "Al", "N", "N", "N", "N", "N", "N", "N", "Ga", "Ga", "Ga", "Ga", "Ga", "Ga", "Ga", "N", "N", "N", "N", "N", "N", "N", "Al", "Al", "Al", "Al", "Al", "Al", "Al", "N", "N", "N", "N", "N", "N", "N", "Cd", "Cd", "Cd", "Cd", "Cd", "Cd", "Cd", "Cd", "Cd", "Cd", "Cd", "Cd", "Cd", "Cd", "Cd", "Cd", "Cd", "Cd", "Cd", "Cd", "Cd", "Cd", "Cd", "Cd", "Cd", "Cd", "Cd", "Cd", "Cd", "Cd", "Cd", "Cd", "Cd", "Cd", "Cd", "Cd"], "cartesian_positions_angstrom": [[-4.411, 5.321, -16.911], [-1.027, 1.638, -16.593], [0.664, 6.324, -16.445], [-2.06, 7.033, -15.676], [-3.538, 2.798, -15.704], [-1.564, 4.497, -16.763], [3.185, 5.363, -15.392], [-6.265, 3.564, -15.428], [0.939, 3.568, -15.546], [-3.177, 7.177, -12.994], [-1.555, 4.519, -13.44], [-3.085, 1.811, -12.991], [-0.057, 7.218, -13.05], [-4.611, 4.505, -13.081], [-7.872, 4.598, -13.061], [1.56, 4.604, -12.943], [0.022, 5.453, -10.473], [-1.575, 2.7, -10.48], [-6.291, 3.632, -9.93], [3.14, 3.632, -9.878], [-3.139, 3.64, -9.93], [-0.012, 3.631, -9.919], [1.577, 6.36, -9.876], [-1.574, 0.899, -9.88], [-1.567, 6.343, -9.924], [1.576, 2.733, -10.468], [-4.712, 2.714, -10.479], [-3.162, 5.462, -10.479], [3.144, 5.446, -10.454], [-7.874, 2.722, -10.482], [-0.008, 3.63, -7.921], [1.566, 2.722, -7.293], [1.575, 6.36, -7.904], [-4.717, 2.734, -7.29], [-3.144, 5.452, -7.286], [-1.571, 6.354, -7.923], [-1.573, 0.905, -7.907], [3.147, 5.449, -7.275], [-7.86, 2.721, -7.289], [-1.58, 2.723, -7.287], [-0.001, 5.446, -7.288], [-3.145, 3.638, -7.927], [-6.291, 3.63, -7.931], [3.144, 3.635, -7.903], [-4.718, 2.728, -5.376], [-3.142, 5.45, -5.373], [-1.574, 2.727, -5.373], [-0.0, 5.449, -5.373], [0.004, 0.0, -5.372], [1.572, 2.723, -5.376], [3.147, 5.446, -5.365], [-6.29, 3.632, -4.824], [3.144, 3.627, -4.824], [-3.146, 3.634, -4.821], [-1.572, 6.356, -4.817], [-1.571, 0.91, -4.822], [-0.001, 3.633, -4.826], [1.571, 6.359, -4.821], [-6.291, 3.632, -2.846], [3.145, 3.632, -2.846], [-3.145, 3.632, -2.846], [-1.573, 6.356, -2.846], [-1.573, 0.908, -2.846], [0.0, 3.632, -2.846], [1.573, 6.356, -2.846], [-4.718, 2.724, -2.178], [-3.145, 5.448, -2.178], [-1.573, 2.724, -2.178], [0.0, 5.448, -2.178], [0.0, 0.0, -2.178], [1.573, 2.724, -2.178], [3.145, 5.448, -2.178], [-4.718, 2.724, -0.286], [-3.145, 5.448, -0.286], [-1.573, 2.724, -0.286], [0.0, 5.448, -0.286], [0.0, 0.0, -0.286], [1.573, 2.724, -0.286], [3.145, 5.448, -0.286], [-6.291, 3.632, 0.286], [3.145, 3.632, 0.286], [-3.145, 3.632, 0.286], [-1.573, 6.356, 0.286], [-1.573, 0.908, 0.286], [0.0, 3.632, 0.286], [1.573, 6.356, 0.286], [-6.291, 3.632, 2.252], [3.145, 3.632, 2.252], [-3.145, 3.632, 2.252], [-1.573, 6.356, 2.252], [-1.573, 0.908, 2.252], [0.0, 3.632, 2.252], [1.573, 6.356, 2.252], [-4.718, 2.724, 2.919], [-3.145, 5.448, 2.919], [-1.573, 2.724, 2.919], [0.0, 5.448, 2.919], [0.0, 0.0, 2.919], [1.573, 2.724, 2.919], [3.145, 5.448, 2.919], [-4.718, 2.725, 4.817], [-3.144, 5.449, 4.816], [-1.572, 2.724, 4.816], [0.001, 5.448, 4.817], [-0.0, -0.0, 4.817], [1.575, 2.724, 4.816], [3.146, 5.448, 4.816], [-6.292, 3.632, 5.386], [3.146, 3.632, 5.387], [-3.145, 3.632, 5.384], [-1.573, 6.355, 5.386], [-1.574, 0.908, 5.386], [0.001, 3.63, 5.384], [1.573, 6.356, 5.384], [3.145, 3.632, 7.353], [1.573, 6.356, 7.351], [-1.574, 0.91, 7.353], [-6.29, 3.634, 7.353], [0.001, 3.63, 7.352], [-1.574, 6.356, 7.353], [-3.145, 3.634, 7.352], [-0.0, 5.447, 8.003], [6.289, 5.45, 8.003], [-3.148, 5.449, 8.009], [3.145, 5.447, 8.008], [-4.717, 2.725, 8.005], [-1.574, 2.726, 8.01], [1.573, 2.725, 8.014], [-0.002, 5.449, 9.901], [6.288, 5.442, 9.902], [-4.715, 2.728, 9.903], [-3.147, 5.446, 9.912], [-1.576, 2.729, 9.912], [3.152, 5.446, 9.908], [1.577, 2.725, 9.917], [-1.573, 6.352, 10.45], [1.576, 6.356, 10.441], [-3.152, 3.634, 10.462], [-1.571, 0.912, 10.451], [-6.296, 3.628, 10.449], [0.003, 3.633, 10.456], [3.146, 3.635, 10.474], [1.564, 6.372, 12.628], [-6.318, 3.56, 12.649], [-1.575, 0.944, 12.654], [-0.01, 3.681, 12.659], [-1.573, 6.316, 12.689], [-3.167, 3.687, 12.711], [3.183, 3.645, 12.692], [-1.473, 2.811, 14.92], [4.933, 4.71, 14.938], [2.218, 2.133, 15.051], [1.397, 4.817, 15.052], [-5.074, 2.136, 15.204], [-1.122, 5.77, 16.503], [-2.67, 1.101, 16.944], [-3.438, 3.851, 16.974], [-7.27, 3.173, 16.996], [3.27, 3.754, 17.206], [0.093, 3.313, 17.338], [-3.143, 2.466, 19.639], [-5.635, 3.548, 20.939], [1.436, 6.136, 21.188], [-0.288, 1.574, 19.708], [-0.801, 6.811, 19.29], [-0.99, 4.395, 21.054], [3.889, 5.238, 19.712], [-3.319, 5.218, 19.544], [1.638, 3.547, 19.788], [-3.41, 3.467, 22.89], [-5.893, 4.486, 24.041], [-5.746, 1.694, 23.864], [-0.842, 2.352, 23.127], [-8.195, 2.43, 22.119], [-2.154, 5.941, 24.313], [-2.842, 0.589, 23.994], [-4.327, 6.257, 22.23], [1.009, 4.421, 23.565]]}, "structure_relaxed_in_r2scan": {"lattice_angstrom": [[6.291, 5.448, 0.0], [-7.864, 2.724, 0.0], [1.612, -1.775, 42.888]], "species": ["Cd", "Cd", "Cd", "Cd", "Cd", "Cd", "Cd", "Cd", "Cd", "Cd", "Cd", "Cd", "Cd", "Cd", "Cd", "Cd", "Al", "Al", "N", "N", "N", "N", "N", "N", "N", "Al", "Al", "Al", "Al", "Al", "Ga", "N", "Ga", "N", "N", "Ga", "Ga", "N", "N", "N", "N", "Ga", "Ga", "Ga", "Al", "Al", "Al", "Al", "Al", "Al", "Al", "N", "N", "N", "N", "N", "N", "N", "Ga", "Ga", "Ga", "Ga", "Ga", "Ga", "Ga", "N", "N", "N", "N", "N", "N", "N", "Al", "Al", "Al", "Al", "Al", "Al", "Al", "N", "N", "N", "N", "N", "N", "N", "Ga", "Ga", "Ga", "Ga", "Ga", "Ga", "Ga", "N", "N", "N", "N", "N", "N", "N", "Al", "Al", "Al", "Al", "Al", "Al", "Al", "N", "N", "N", "N", "N", "N", "N", "Ga", "Ga", "Ga", "Ga", "Ga", "Ga", "Ga", "N", "N", "N", "N", "N", "N", "N", "Al", "Al", "Al", "Al", "Al", "Al", "Al", "N", "N", "N", "N", "N", "N", "N", "Cd", "Cd", "Cd", "Cd", "Cd", "Cd", "Cd", "Cd", "Cd", "Cd", "Cd", "Cd", "Cd", "Cd", "Cd", "Cd", "Cd", "Cd", "Cd", "Cd", "Cd", "Cd", "Cd", "Cd", "Cd", "Cd", "Cd", "Cd", "Cd", "Cd", "Cd", "Cd", "Cd", "Cd", "Cd", "Cd"], "cartesian_positions_angstrom": [[-4.402, 5.45, -16.842], [-1.008, 1.675, -16.727], [0.701, 6.429, -16.484], [-1.985, 7.096, -15.53], [-3.473, 2.885, -15.74], [-1.587, 4.631, -16.939], [3.221, 5.422, -15.37], [-6.231, 3.673, -15.525], [0.906, 3.688, -15.6], [-3.151, 7.284, -12.908], [-1.467, 4.641, -13.543], [-2.982, 1.933, -12.991], [-0.052, 7.46, -13.032], [-4.523, 4.519, -13.042], [-7.728, 4.79, -13.131], [1.541, 4.736, -12.923], [0.021, 5.422, -10.482], [-1.601, 2.675, -10.48], [-6.307, 3.611, -9.93], [3.12, 3.607, -9.872], [-3.155, 3.625, -9.916], [-0.032, 3.604, -9.917], [1.579, 6.34, -9.888], [-1.574, 0.876, -9.882], [-1.567, 6.309, -9.914], [1.556, 2.714, -10.515], [-4.724, 2.696, -10.526], [-3.176, 5.45, -10.492], [3.146, 5.413, -10.493], [-7.885, 2.678, -10.517], [-0.014, 3.613, -7.932], [1.556, 2.703, -7.278], [1.572, 6.344, -7.922], [-4.726, 2.716, -7.281], [-3.15, 5.434, -7.275], [-1.575, 6.332, -7.933], [-1.576, 0.887, -7.918], [3.14, 5.433, -7.267], [-7.863, 2.701, -7.281], [-1.584, 2.709, -7.276], [-0.002, 5.429, -7.278], [-3.154, 3.621, -7.935], [-6.299, 3.616, -7.95], [3.132, 3.615, -7.914], [-4.723, 2.718, -5.378], [-3.148, 5.438, -5.375], [-1.578, 2.716, -5.375], [-0.003, 5.438, -5.376], [-0.0, -0.011, -5.378], [1.565, 2.712, -5.376], [3.142, 5.439, -5.371], [-6.294, 3.623, -4.813], [3.14, 3.622, -4.815], [-3.15, 3.624, -4.813], [-1.575, 6.347, -4.814], [-1.573, 0.899, -4.815], [-0.004, 3.624, -4.814], [1.569, 6.35, -4.814], [-6.291, 3.632, -2.846], [3.145, 3.632, -2.846], [-3.145, 3.632, -2.846], [-1.573, 6.356, -2.846], [-1.573, 0.908, -2.846], [0.0, 3.632, -2.846], [1.573, 6.356, -2.846], [-4.718, 2.724, -2.178], [-3.145, 5.448, -2.178], [-1.573, 2.724, -2.178], [0.0, 5.448, -2.178], [0.0, 0.0, -2.178], [1.573, 2.724, -2.178], [3.145, 5.448, -2.178], [-4.718, 2.724, -0.286], [-3.145, 5.448, -0.286], [-1.573, 2.724, -0.286], [0.0, 5.448, -0.286], [0.0, 0.0, -0.286], [1.573, 2.724, -0.286], [3.145, 5.448, -0.286], [-6.291, 3.632, 0.286], [3.145, 3.632, 0.286], [-3.145, 3.632, 0.286], [-1.573, 6.356, 0.286], [-1.573, 0.908, 0.286], [0.0, 3.632, 0.286], [1.573, 6.356, 0.286], [-6.291, 3.632, 2.252], [3.145, 3.632, 2.252], [-3.145, 3.632, 2.252], [-1.573, 6.356, 2.252], [-1.573, 0.908, 2.252], [0.0, 3.632, 2.252], [1.573, 6.356, 2.252], [-4.718, 2.724, 2.919], [-3.145, 5.448, 2.919], [-1.573, 2.724, 2.919], [0.0, 5.448, 2.919], [0.0, 0.0, 2.919], [1.573, 2.724, 2.919], [3.145, 5.448, 2.919], [-4.719, 2.722, 4.822], [-3.146, 5.446, 4.821], [-1.574, 2.722, 4.821], [-0.001, 5.446, 4.822], [-0.001, -0.002, 4.822], [1.572, 2.722, 4.821], [3.144, 5.446, 4.821], [-6.292, 3.63, 5.379], [3.144, 3.63, 5.379], [-3.146, 3.63, 5.378], [-1.574, 6.354, 5.379], [-1.574, 0.906, 5.379], [-0.001, 3.629, 5.379], [1.572, 6.353, 5.379], [3.144, 3.627, 7.352], [1.572, 6.35, 7.353], [-1.576, 0.904, 7.353], [-6.294, 3.627, 7.354], [-0.002, 3.626, 7.353], [-1.576, 6.351, 7.354], [-3.147, 3.628, 7.352], [-0.002, 5.442, 7.994], [6.286, 5.443, 7.996], [-3.149, 5.443, 7.999], [3.145, 5.442, 7.999], [-4.719, 2.719, 7.993], [-1.576, 2.719, 8.0], [1.572, 2.719, 7.998], [-0.004, 5.438, 9.899], [6.288, 5.438, 9.903], [-4.72, 2.717, 9.899], [-3.15, 5.438, 9.908], [-1.581, 2.718, 9.908], [3.145, 5.437, 9.908], [1.573, 2.712, 9.907], [-1.573, 6.344, 10.434], [1.572, 6.346, 10.428], [-3.154, 3.624, 10.444], [-1.577, 0.903, 10.447], [-6.295, 3.619, 10.431], [-0.002, 3.621, 10.437], [3.143, 3.625, 10.451], [1.547, 6.39, 12.624], [-6.285, 3.54, 12.647], [-1.55, 0.954, 12.651], [0.073, 3.643, 12.635], [-1.606, 6.353, 12.659], [-3.178, 3.681, 12.679], [3.137, 3.617, 12.672], [-1.512, 2.929, 14.927], [4.887, 4.656, 14.953], [2.278, 2.12, 15.076], [1.389, 4.804, 15.036], [-5.116, 2.11, 15.274], [-1.102, 5.754, 16.622], [-2.603, 1.138, 17.004], [-3.452, 3.857, 17.043], [-7.372, 3.141, 16.988], [3.224, 3.787, 17.241], [0.189, 3.288, 17.316], [-3.149, 2.495, 19.712], [-5.63, 3.582, 21.003], [1.346, 6.183, 21.142], [-0.276, 1.58, 19.676], [-0.953, 6.89, 19.39], [-1.016, 4.361, 20.922], [3.87, 5.262, 19.76], [-3.407, 5.233, 19.585], [1.629, 3.566, 19.92], [-3.367, 3.463, 22.98], [-5.827, 4.554, 24.138], [-5.718, 1.78, 23.81], [-0.777, 2.375, 23.039], [-8.176, 2.406, 22.196], [-1.976, 5.833, 24.37], [-2.787, 0.63, 24.12], [-4.281, 6.293, 22.351], [1.032, 4.486, 23.552]]}}], "notes_on_the_results": {"notes": ["in cells 1 and 4 the thin contact has sheared, changed its structure or lost its order, as most atoms in its middle have left its crystal's sites, and the interface energy includes what that gained"]}, "run_times": ["structure search with the learned potential PET-MAD, 4 runs (75 to 178 atoms): 537 to 1,142 s each on 16 vCPUs (AMD EPYC).", "r²SCAN relaxation in our DFT code, 4 runs (75 to 178 atoms): 370 to 641 s each on 16 vCPUs (Intel Xeon).", "r²SCAN single point in our DFT code (96 atoms): 701 s on 16 vCPUs (Intel Xeon).", "r²SCAN single point in our DFT code, 3 runs (75 to 178 atoms): 273 to 753 s each on 16 vCPUs (Intel Xeon)."]}